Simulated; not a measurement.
{"formula": "Rb2GeAs2", "space_group": "Ibam", "property": "band gap", "method": {"name": "HSE06, without phonons or spin–orbit coupling, but for the values that name the coupling", "program": "dft", "known_error": "In our tests on 150 semiconductors to which it gave 1 to 4 eV, HSE06 missed the measured gap by 0.3 eV on average, and was up to about 1 eV too narrow in ionic ones."}, "notes": ["HSE06's band edges were sought on its k-mesh, at points where the ground state's bands lie at or near their edges, and where its own levels pointed to a narrower gap. So a place that symmetry doesn't fix is usually taken from those bands, and is only rough.", "Coordinates of k are in the reciprocal axes of the conventional cell."], "structure": {"cell": {"a": 7.242, "b": 13.837, "c": 6.566}, "sites": [["Rb", "8j", 0.1649, 0.3563, 0], ["Ge", "4a", 0, 0, 0.25], ["As", "8j", 0.1669, 0.0995, 0]], "relaxed_in": "r²SCAN+rVV10", "starting_structure": "a calculated one from the Alexandria database"}, "values": {"band_gap_eV": 1.62, "gap_type": "indirect", "valence_top_at": "zone-boundary point k = (0, 1, 0)", "conduction_bottom_at": "near k = (0, 0.89, 0.38)", "least_direct_gap_eV": 1.91, "least_direct_gap_at": "near k = (0, 0.89, 0.38)", "band_gap_with_spin_orbit_eV": 1.62}, "ground_state": {"method": "r²SCAN+rVV10", "program": "dft", "energy_above_hull_meV_per_atom": 0, "band_gap_eV": 1.15, "magnetic_order": "none"}, "notes_on_the_results": {"notes": ["Spin–orbit coupling doesn't change the gap in r²SCAN on this structure, and so is taken not to change HSE06's."]}, "run_times": {"this_property": ["HSE06 single point with band energies (10 atoms, 48 k-points, bands at 5 k-points): 14 s on 16 vCPUs (AMD EPYC).", "r²SCAN single point, 2 runs (10 atoms): 10 s (32 k-points) and 22 s (135 k-points) on 4 vCPUs (Intel Xeon).", "r²SCAN single point with band energies, 3 runs (10 atoms, 32 k-points): from 17 s (bands at 20 k-points) to 29 s (bands at 62 k-points) on 4 vCPUs (Intel Xeon), summing to 67 s.", "r²SCAN+SOC single point with band energies (10 atoms, 32 k-points, with a search for the band edges over many further k-points): 9 s on 16 vCPUs (AMD EPYC).", "Together these used 13 vCPU-minutes.", "Of these, the runs added for a study of the band edges with spin–orbit coupling (methods run: r²SCAN, r²SCAN+SOC) used 9.0 vCPU-minutes.", "A calculation may also rest on runs that weren't added for it."]}}